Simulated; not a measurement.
{"formula": "MnCr2Se2S2", "space_group": "F-43m", "property": "electric field gradients and quadrupole couplings", "method": {"name": "r²SCAN", "program": "dft", "known_error": "In our tests on 74 crystals, none a known magnet or with a U, 83 quadrupole couplings lay typically 10% from the measured ones, but small ones can be far off, and in four salts with nearly degenerate d orbitals Fe's Mössbauer splittings were mostly 1.6 to 3 times too large."}, "notes": ["The gradients are for atoms at rest. Vzz is the tensor's principal value of largest size. A coupling is the size of eQVzz/h, for the isotope's tabulated quadrupole moment Q (Stone, IAEA, INDC(NDS)-0833, 2021). A site's number counts its element's sites in the structure's order.", "The gradients are those of the magnetic state, whose order, uneven filling of the orbitals or slight distortion can give a site a gradient or an asymmetry that the structure's symmetry forbids. Where it makes a site's atoms differ, the largest is given. An NQR line leaves out the hyperfine field of that order, which would split it.", "The remaining notes are on the crystal's structure and ground state.", "r²SCAN can choose the wrong magnetic order, or give one to a crystal that really has none."], "caution": "The crystal's structure or ground state is in some doubt; see the notes after the results.", "structure": {"cell": {"a": 10.378}, "sites": [["Mn", "4a", 0, 0, 0], ["Mn", "4c", 0.25, 0.25, 0.25], ["Cr", "16e", 0.6203, 0.6203, 0.6203], ["Se", "16e", 0.8642, 0.8642, 0.8642], ["S", "16e", 0.3864, 0.3864, 0.3864]], "relaxed_in": "r²SCAN", "starting_structure": "a calculated one from the Materials Project"}, "values": {"sites": {"Mn1": {"Vzz_1e21_V_per_m2": 0.0}, "Mn2": {"Vzz_1e21_V_per_m2": 0.0}, "Cr": {"Vzz_1e21_V_per_m2": -0.84, "asymmetry": 0.0, "isotope": "53Cr", "quadrupole_coupling_size_MHz": 3.06, "highest_NQR_line_MHz": 1.53}, "Se": {"Vzz_1e21_V_per_m2": 0.168, "asymmetry": 0.0}, "S": {"Vzz_1e21_V_per_m2": 1.25, "asymmetry": 0.0, "Vzz_axis": "along ⟨111⟩ (towards a neighbouring Mn)", "isotope": "33S", "quadrupole_coupling_size_MHz": 2.1, "highest_NQR_line_MHz": 1.05}}}, "ground_state": {"method": "r²SCAN", "program": "dft", "energy_above_hull_meV_per_atom": 11, "magnetic_order": "ferrimagnetic"}, "notes_on_the_results": {"notes": ["Among the atoms of S, Vzz lies along 4 different directions.", "By Löwdin's projections, S's p orbital along the axis of Vzz holds 1.62 electrons, and the two across it 1.62 each on average. These counts move charge from anions to cations, so they compare only between sites with like neighbours, and to about 0.03 electron. In our tests an imbalance of under 0.2 electron followed the gradient poorly.", "The remaining notes are on the crystal's structure and ground state.", "Without a U, the gap in r²SCAN of a compound with moments on an open d shell can be several times too narrow."]}, "run_times": {"this_property": ["r²SCAN single point with electric field gradients (14 atoms, 5×5×5 k-mesh, spin-polarised): 47 s on 4 vCPUs (AMD EPYC).", "r²SCAN single point (14 atoms, 5×5×5 k-mesh, spin-polarised): 53 s on 4 vCPUs (AMD EPYC).", "Together these used 6.7 vCPU-minutes."]}}